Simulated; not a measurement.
{"formula": "HgZnSe2", "space_group": "I-42d", "property": "second-order optical susceptibility", "method": {"name": "r²SCAN perturbation theory to third order, for the electrons at low frequency with the ions held, on the structure from r²SCAN+rVV10", "program": "The DFT code, with our own scripts for the figures over directions", "known_error": "The error of these figures isn't known, since our tests against measurement counted no such run."}, "notes": ["The response has local fields but no excitons, and keeps r²SCAN's own gap, which is about 0.5 eV on its k-mesh, though a mesh can miss the band edges.", "A direction in square brackets is a lattice vector's.", "The values leave out spin–orbit coupling."], "caution": "Some of these results are doubtful; see the notes after them.", "values": {"powder_d_pm_per_V": null, "largest_d_with_pump_and_harmonic_polarised_alike_pm_per_V": null}, "structure": {"cell": {"a": 5.914, "c": 11.631}, "sites": [["Hg", "4a", 0, 0, 0], ["Zn", "4b", 0, 0, 0.5], ["Se", "8d", 0.2815, 0.25, 0.125]], "relaxed_in": "r²SCAN+rVV10", "starting_structure": "a calculated one from the Alexandria database"}, "ground_state": {"method": "r²SCAN+rVV10", "program": "dft", "energy_above_hull_meV_per_atom": 17, "magnetic_order": "none"}, "notes_on_the_results": {"notes": ["This run failed a check, so its figures are only in these notes, as calculated, and aren't given as values. In r²SCAN+rVV10 the least direct gap is only 0.44 eV, under our limit of 0.7 eV, below which a response of third order depends strongly on the gap, and may not be converged.", "d = χ⁽²⁾/2 in pm/V, with x, y and z along a, b and c: d₁₄ = +108, and symmetry gives the rest.", "Kurtz and Perry's root mean square over orientations, as for a powder, is 91.6 pm/V. With the pump and its harmonic polarised alike, d reaches 125 pm/V, along [221].", "The electrons' refractive index at low frequency is 3.007 for light polarised across c and 2.967 along it. Miller's ratio, the powder's d over the cube of the mean susceptibility of 7.96, is 0.181 pm/V. The run bounds its own numerical error at 0.09 pm/V in an entry of d.", "The remaining notes are on the crystal's structure and ground state.", "Only estimates put some other structures of this formula higher, so one may still be lower. They rest partly on a stored DFT result in the DFT code's r²SCAN, shifted by a fit to the scale of the DFT code's r²SCAN+rVV10, and partly on a structure that a learned potential relaxed, and DFT didn't.", "In r²SCAN+rVV10, a gap as narrow as this crystal's is often half the real one, or less."]}, "run_times": {"this_property": ["r²SCAN DFPT Raman tensors and χ⁽²⁾ with their ground state (8 atoms, 4×4×4 k-mesh, 9×9×9 k-mesh for the density and further k-points of its own for the field's response): 5.3 min on 16 vCPUs (AMD EPYC)."]}}